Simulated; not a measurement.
{"formula": "Fe6NiP4", "space_group": "P-6m2", "property": "magnetic ground state among collinear orders", "method": {"name": "r²SCAN", "program": "dft", "known_error": "On metals of V to Ni other than oxides and halides in our tests, it told rightly whether a magnet has a net moment or is an antiferromagnet in 82 of 96, made strong magnets' net moments 14% too large on average, and gave moments to 13 of 22 that have no magnetic order. Its competing phases and elements may have used any of our builds. Put on one zero, their energies agreed within 0.13 meV per atom in nine of ten, but about one magnetic run in fifty ended in another state."}, "notes": ["The moments are spins alone, and a site's is that within a sphere whose radius is about 0.4 of its atom's shortest bond.", "A label such as Fe1 counts that element's sites, in the structure's order.", "r²SCAN puts the magnetic metals Cr, Fe and Co too low in energy beside many of their compounds, so one that has been made can seem unstable, most of all where that element is among its competing phases.", "Plain r²SCAN's moments in the antiferromagnetic metals that we tested were about right where the measured ones are large, but 1 to 2 μB too high where those are about 2 μB or less. Plain r²SCAN also gives moments, small or large, to many metals that have no magnetic order."], "caution": "Some of these results are doubtful; see the notes after them.", "values": {"magnetic_order": "antiferromagnetic", "kind_of_order_is_decided_in_this_method": false, "net_moment_μB_per_formula_unit": 0.0, "site_moments_μB": {"Fe1": [2.36, -2.36, 2.25, -2.25], "Fe2": [1.73, -1.73, 0.97, -0.97], "Ni": [0.12, -0.12], "P1": [0.05, -0.05], "P2": [0.05, -0.05]}, "list_of_orders": [{"order": "the ground state's order (spins opposed in none of the Fe1–Fe1 pairs at 2.60 Å, 1/3 of the Fe1–Fe2 pairs at 2.64 Å and none of the Fe2–Fe2 pairs at 2.76 Å)", "energy_meV_per_magnetic_atom": -4.3}, {"order": "parallel spins on Fe1 and Fe2 with Ni opposed", "energy_meV_per_magnetic_atom": 0}, {"order": "spins opposed in none of the Fe1–Fe1 pairs at 2.60 Å, 1/3 of the Fe1–Fe2 pairs at 2.64 Å and 2/3 of the Fe2–Fe2 pairs at 2.76 Å", "energy_meV_per_magnetic_atom": 2.9}]}, "structure": {"cell": {"a": 6.764, "c": 3.165}, "sites": [["Fe", "3j", 0.5385, 0.4615, 0], ["Fe", "3k", 0.1972, 0.8028, 0.5], ["Ni", "1a", 0, 0, 0], ["P", "1c", "1/3", "2/3", 0], ["P", "3k", 0.8312, 0.1688, 0.5]], "relaxed_in": "r²SCAN", "starting_structure": "a calculated one from the Alexandria database"}, "ground_state": {"method": "r²SCAN", "program": "dft", "energy_above_hull_meV_per_atom": 107}, "notes_on_the_results": {"notes": ["By their coarse meshes of k-points, the list's energies can be several meV off.", "The magnetic order is undecided, since the lowest states are too close to rank with confidence. One of them has a net moment of 9.1 μB per formula unit, and the values are for another. Spins are parallel out to 2.60 Å, and opposed in 1/3 of the Fe1–Fe2 pairs at 2.64 Å and in none of the Fe2–Fe2 pairs at 2.76 Å. The spins form (100) layers 1.6 to 2.2 Å apart, three up and three down.", "This is the lowest state found from 26 collinear starts. The list's distances and energies, per Fe, are from rougher runs with fewer k-points, on one structure close to the final one. With the two compared states relaxed and with the full k-points, this state lies 2.7 meV per Fe below the state whose large Fe spins are parallel. The list leaves out further states, from +26 up.", "In its magnetic order, a distortion strains the crystal by up to 0.6% and shifts atoms by up to 0.07 Å, which is averaged out in the structure that is given."]}}